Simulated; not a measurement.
{"formula": "La2AuSn", "space_group": "Amm2", "property": "electric field gradients and quadrupole couplings", "method": {"name": "r²SCAN", "program": "dft", "known_error": "These runs use's own PAW data, which differ from the ground state's."}, "notes": ["The gradients are for atoms at rest. Vzz is the tensor's principal value of largest size. A coupling is the size of eQVzz/h, for the isotope's tabulated quadrupole moment Q (Stone, IAEA, INDC(NDS)-0833, 2021). A site's number counts its element's sites in the structure's order.", "Spin–orbit coupling is left out, which can move the gradients at and beside Au and Sn. In our tests it moved some heavy elements' by next to nothing, and Bi's in Bi₂Se₃ by over half."], "caution": "Some of these results are doubtful; see the notes after them.", "values": {"sites": {"La1": {"Vzz_1e21_V_per_m2": 5.72, "asymmetry": 0.15, "isotope": "139La", "quadrupole_coupling_size_MHz": 28.5, "highest_NQR_line_MHz": 6.1}, "La2": {"Vzz_1e21_V_per_m2": -2.1, "asymmetry": 0.3, "isotope": "139La", "quadrupole_coupling_size_MHz": 10.5, "highest_NQR_line_MHz": 2.22}, "Au": {"Vzz_1e21_V_per_m2": 14.0, "asymmetry": 0.48, "Vzz_axis": "along b", "isotope": "197Au", "quadrupole_coupling_size_MHz": 185, "highest_NQR_line_MHz": 95.9}, "Sn": {"Vzz_1e21_V_per_m2": -8.8, "asymmetry": 0.71}}}, "structure": {"cell": {"a": 4.622, "b": 4.479, "c": 11.757}, "sites": [["La", "2a", 0, 0, 0], ["La", "2b", 0.5, 0, 0.2756], ["Au", "2a", 0, 0, 0.7278], ["Sn", "2b", 0.5, 0, 0.5612]], "relaxed_in": "r²SCAN", "starting_structure": "a calculated one from the Open Quantum Materials Database"}, "ground_state": {"method": "r²SCAN", "program": "dft", "energy_above_hull_meV_per_atom": 40, "magnetic_order": "none"}, "notes_on_the_results": {"notes": ["By Löwdin's projections in the DFT code, Au's d orbitals hold 9.58 electrons, and dxy + dx²−y² − (dxz + dyz)/2 − dz² is −0.01, with z along the axis of Vzz. These counts move charge from anions to cations, so they compare only between sites with like neighbours, and to about 0.03 electron. A positive imbalance makes Vzz more positive, but uneven p orbitals, which aren't counted, often outweigh it.", "The gradient at Au is less sure than the known error says. Those of linear gold(I) were 11 to 38% too small, and those of square-planar gold(III) up to 1.9 mm/s off, most of all where the measured one is near zero.", "At La1, La2 and Sn, a coarser mesh of k-points may change the gradient by up to a quarter, or by 0.04 × 10²¹ V/m² where it is small."]}, "run_times": {"this_property": ["r²SCAN single point with electric field gradients (4 atoms, 8,400 k-points): 2.1 min on 16 vCPUs (Intel Xeon).", "r²SCAN single point with electric field gradients on a coarser k-mesh as a check (4 atoms, 3,240 k-points): 3.7 min on 4 vCPUs (Intel Xeon).", "r²SCAN single point (4 atoms, 1,760 k-points): 65 s on 4 vCPUs (AMD EPYC).", "Together these used 53 vCPU-minutes."]}}